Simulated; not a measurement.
{"film": "hydrogenated amorphous silicon carbonitride (SiCN:H) with 39% H", "guest": "Au", "charge": "0", "method": "Plane-wave PAW DFT in our DFT code, at Γ, in fixed periodic cells with one added atom of the guest. Many starts were proposed by a learned potential, and r²SCAN found every structure here, with a cutoff of 330 eV, coarse grids and a held total spin. Energies are single points at those structures, with a free spin and the program's search for lower electronic states, in r²SCAN, r²SCAN+rVV10 and PBEsol at 570 eV, and in HSE06 and DD-PBE0 at 510 eV. (The cutoffs are smooth, and the program's warnings quote their upper ends, 10% higher.) Another method may prefer another site, spin or path than r²SCAN's. DD-PBE0 is PBE0 with 1/ε∞ of exact exchange, here 0.3. A full shell with a wide gap was tested for a magnetic state only in r²SCAN. There is no spin–orbit coupling, and no thermal or zero-point term. A cell's highest filled and lowest empty Kohn–Sham levels are given where they lie at the guest, shifted for its images, which can put them outside the gap.", "cells": "The film is modelled by 5 periodic cells, with no surface, which were chosen from 12 for a low energy and a wide gap. Each was built from chosen groups, with no dangling bond, by Wooten, Winer and Weaire's bond switching on our own rough springs, at a chosen 1.9 g/cm³, so its chemistry is assumed, and a deposited film has more defects. The learned potential PET-MAD-S 1.6 then relaxed each, with or without a brief anneal, and kept whichever of 50 or more local disturbances lowered it, and r²SCAN+rVV10 relaxed it to zero stress. This record uses 4 of them.", "check_against_measurements": "This film and charge haven't been checked. In the method's main check, which it missed, singly charged ions' barriers in SiO₂ and As₂Se₃ were about a quarter too low. Six looser comparisons were from 56% too low to 31% too high, and four disputed or doubtful measurements were missed by factors of 2 to 9.", "known_errors": "Cells' barriers scatter by a median 21% of their mean. A missed chain leaves a barrier too high, and a missed site too low. Searched twice as hard from another seed, 11 barriers under 2.8 eV moved by a mean of 7% (37% at worst). Higher ones are usually too high: 11 moved by a mean of 12% (39% at worst), mostly downwards. The RPA, at r²SCAN's structures, differed from 113 full shells' barriers by a mean of 4%, and VASP's r²SCAN from 14 barriers by 1%. In cells four times as large, 9 barriers at charge +1 moved by a mean of 1.4%, and 3 other saddles weren't found again. Real films have rarer and deeper traps, and other defects, than a few small cells do.", "film_alone": {"atoms_in_a_cell": {"Si": 36, "N": 22, "C": 28, "H": 54}, "density_g_per_cm3": 1.89, "r²SCAN_permittivity_at_Γ_as_a_median_of_three_cells": {"static": 4.92, "optical": 3.31}, "gap_at_Γ_eV": {"r²SCAN": 4.04, "r²SCAN+rVV10": 3.95, "PBEsol": 3.52, "HSE06": 4.76, "DD-PBE0": 5.89}}, "definitions": "A cell's barrier is the highest top on the lowest chain of hops found that takes the guest from its lowest site to a site at least 10 Å away, and counts from the lowest site. The search, in r²SCAN, pulled the guest from the low sites in many directions, ran elastic bands between some of them, converged the saddles that mattered, and relaxed to both sides of each. The other methods were run only at the first site and r²SCAN's one or two highest tops, so they can miss their own highest. It's that atom's own barrier, with no field and no other defect. The charge is the whole cell's, and the barrier has no correction for its images. The film's strain energy is that of its atoms as they stand, with the guest taken away, over the untouched film. Its lasting change compares the last site with the first, each emptied and relaxed. Two of the film's atoms count as bonded up to 0.33 Å over their covalent radii's sum, unless both are Si, Ge, B or P and they share two or more N, O or C neighbours. A bond is listed as broken or made only if their distance also changes by over 0.5 Å, and a metal's contacts with metals, Si or Ge aren't listed.", "this_charge's_mean_energy_over_the_stablest_at_mid-gap_eV": {"r²SCAN": 0.69, "HSE06": 0.58}, "mean_barrier_eV": {"r²SCAN": 1.44, "r²SCAN+rVV10": 1.46, "PBEsol": 1.46, "HSE06": 1.35, "DD-PBE0": 1.36}, "methods_spread_percent_of_r²SCAN's": 8, "methods_agree_on_the_cells'_order": true, "rates": {"about": "log₁₀ of the rate a second of such a move, from each method's mean barrier, with an assumed prefactor of 10¹³ a second, no field, and the film and the charge unchanged. An error of 0.2 eV is 1.5 powers of ten at 400 °C.", "100 °C": {"r²SCAN": -6.4, "r²SCAN+rVV10": -6.7, "PBEsol": -6.7, "HSE06": -5.2, "DD-PBE0": -5.4, "r²SCAN's_slowest_and_fastest_cells": [-13.4, 2.9]}, "400 °C": {"r²SCAN": 2.2, "r²SCAN+rVV10": 2.1, "PBEsol": 2.1, "HSE06": 2.9, "DD-PBE0": 2.8, "r²SCAN's_slowest_and_fastest_cells": [-1.6, 7.4]}}, "by_cell": {"cell 1": {"search": "100 pulls and 4 bands met 61 sites and 21 converged saddles, in 6,097 force calls, of which the last 3,829 gained little or nothing.", "barrier_eV": {"r²SCAN": 1.62, "r²SCAN+rVV10": 1.66, "PBEsol": 1.7, "HSE06": 1.59, "DD-PBE0": 1.58}, "r²SCAN": {"lowest_site": {"film's_bonds_changed": {"broken": {"Si–H": 1}}, "neighbours_Å": "H 1.58, N 2.25, Si 2.41", "guest's_Bader_charge_e": -0.22, "cell's_moment_μB": 1.0, "guest's_Hirshfeld_moment_μB": 0.36, "highest_filled_level": {"over_the_film's_valence_edge_eV": 1.55, "share_on_the_guest": 0.29}, "lowest_empty_level": {"over_the_film's_valence_edge_eV": 2.58, "share_on_the_guest": 0.28}, "film's_strain_energy_eV": 3.78, "atoms_within_3.6_Å_of_the_guest_xyz": "H 1.05 0.86 -0.82; N -1.01 -1.14 1.65; Si -1.19 -0.61 -2.00; H -0.52 2.43 0.70; H 2.33 -0.74 1.67; Si 0.31 -1.08 2.88; H -0.21 -1.51 -2.72; H 0.42 0.36 3.24; H -0.02 -3.13 -1.03; H 2.93 -1.55 -0.23; Si -1.43 -2.85 1.08; C -0.64 2.91 1.67; H 0.12 2.52 2.34; Si -2.61 -0.46 2.24; C 2.04 -1.57 2.33; H -1.33 1.64 -2.84; N -1.50 0.69 -3.13"}, "highest_top": {"distance_from_the_lowest_site_Å": 8.1, "film's_bonds_changed_since_then": "none", "neighbours_Å": "H 1.56, H 2.08, N 2.61", "guest's_Bader_charge_e": -0.05, "cell's_moment_μB": 1.0, "highest_filled_level": {"over_the_film's_valence_edge_eV": 0.25, "share_on_the_guest": 0.0}, "lowest_empty_level": {"over_the_film's_valence_edge_eV": 2.5, "share_on_the_guest": 0.01}, "film's_strain_energy_eV": 4.18, "atoms_within_3.6_Å_of_the_guest_xyz": "H 0.98 1.15 0.40; H -0.63 -1.51 -1.28; H 2.09 -1.34 0.72; N -2.30 -1.07 0.62; H -0.69 2.43 -0.75; H -2.61 -0.15 0.89; Si -2.15 -1.50 -1.06; H 2.78 -0.53 -0.68; H -0.47 0.68 -2.99; C 2.90 -1.39 -0.01; H -0.65 -2.94 1.34; Si -1.80 1.25 -2.61; N -2.78 -0.18 -2.03; C -1.40 2.76 -1.52; Si -1.92 -2.28 1.82"}, "hops": [{"top_eV": 1.46, "neighbours_at_the_top_Å": "H 1.55, H 2.03, H 2.26", "next_site_eV": 0.97, "neighbours_there_Å": "H 1.57, H 1.76", "guest_moves_Å": 4.3, "film's_largest_move_Å": 5.6, "lesser_sites_passed": 1}, {"top_eV": 1.23, "neighbours_at_the_top_Å": "H 1.57, H 2.01, H 2.04", "next_site_eV": 0.96, "neighbours_there_Å": "H 1.57, H 1.75", "guest_moves_Å": 1.6, "film's_largest_move_Å": 0.4}, {"top_eV": 1.53, "neighbours_at_the_top_Å": "H 1.58, H 1.85, H 2.04", "next_site_eV": 1.35, "neighbours_there_Å": "H 1.58, H 1.76", "guest_moves_Å": 2.6, "film's_largest_move_Å": 3.4}, {"top_eV": 1.62, "neighbours_at_the_top_Å": "H 1.56, H 2.08, N 2.61", "next_site_eV": 0.77, "neighbours_there_Å": "H 1.56, N 2.20", "guest_moves_Å": 2.6, "film's_largest_move_Å": 2.9, "lesser_sites_passed": 1}, {"top_eV": 0.95, "neighbours_at_the_top_Å": "H 1.58, Si 2.43, N 2.60", "next_site_eV": 0.0, "neighbours_there_Å": "H 1.58, N 2.25, Si 2.41", "guest_moves_Å": 2.6, "film's_largest_move_Å": 1.5}], "film's_bonds_changed_at_the_end": "none", "lasting_change_in_the_film_eV": 0.0}}, "cell 2": {"search": "224 pulls and 18 bands met 85 sites and 18 converged saddles, in 9,463 force calls, of which the last 4,179 gained little or nothing.", "barrier_eV": {"r²SCAN": 1.45, "r²SCAN+rVV10": 1.48, "PBEsol": 1.62, "HSE06": 1.47, "DD-PBE0": 1.5}, "r²SCAN": {"lowest_site": {"film's_bonds_changed": {"broken": {"Si–H": 1}}, "neighbours_Å": "H 1.58, N 2.24, Si 2.44", "guest's_Bader_charge_e": -0.13, "cell's_moment_μB": 1.0, "guest's_Hirshfeld_moment_μB": 0.3, "highest_filled_level": {"over_the_film's_valence_edge_eV": 1.93, "share_on_the_guest": 0.24}, "lowest_empty_level": {"over_the_film's_valence_edge_eV": 2.92, "share_on_the_guest": 0.24}, "film's_strain_energy_eV": 3.71, "atoms_within_3.6_Å_of_the_guest_xyz": "H 0.32 -1.52 -0.28; N -0.14 2.23 0.16; Si -2.02 -0.32 1.33; H 2.45 -0.46 -0.36; H 1.33 -0.16 2.22; H -0.56 2.44 1.06; H -1.06 0.61 -2.76; H -2.47 0.37 -1.75; Si -1.35 2.51 -1.17; N 1.68 1.99 -1.69; H -1.80 -2.56 0.40; Si 1.57 2.75 -0.11; C -1.91 1.13 -2.31; C -2.66 -1.88 0.44; H -0.61 -1.61 2.80; H -2.93 -1.63 -0.59; H -0.22 1.45 3.11; C -1.43 -0.92 3.03; C 3.51 -0.39 -0.08; C 2.32 -0.14 2.67; H 2.58 1.59 -1.93"}, "highest_top": {"distance_from_the_lowest_site_Å": 2.2, "film's_bonds_changed_since_then": "none", "neighbours_Å": "H 1.57, H 2.19", "guest's_Bader_charge_e": -0.1, "cell's_moment_μB": 1.0, "guest's_Hirshfeld_moment_μB": 0.08, "film's_strain_energy_eV": 3.05, "atoms_within_3.6_Å_of_the_guest_xyz": "H -0.41 1.12 1.02; H 0.48 -2.11 -0.34; H 2.19 1.33 0.99; H -1.98 -0.78 1.76; H -1.14 -1.39 -2.31; H -1.22 2.35 -1.34; H 1.06 -1.94 2.05; H 2.38 1.32 -1.51; H -0.35 1.39 -2.79; C 0.61 -2.94 -1.07; H 2.46 -1.81 0.98; H -3.11 0.14 0.77; H 2.01 -0.03 -2.59; C -2.83 -0.10 1.80; H -2.65 2.10 -0.36; H -1.86 -2.87 0.44; C 2.28 1.03 -2.55"}, "hops": [{"top_eV": 1.29, "neighbours_at_the_top_Å": "H 1.55, H 2.16", "next_site_eV": 0.98, "neighbours_there_Å": "H 1.58, H 1.76, H 2.26", "guest_moves_Å": 2.8, "film's_largest_move_Å": 0.8, "lesser_sites_passed": 1}, {"top_eV": 1.33, "neighbours_at_the_top_Å": "H 1.57, H 1.99, H 2.02", "next_site_eV": 0.98, "neighbours_there_Å": "H 1.58, H 1.71", "guest_moves_Å": 2.4, "film's_largest_move_Å": 3.5, "lesser_sites_passed": 1}, {"top_eV": 1.45, "neighbours_at_the_top_Å": "H 1.57, H 2.19", "next_site_eV": 0.84, "neighbours_there_Å": "H 1.87, H 2.24", "guest_moves_Å": 3.6, "film's_largest_move_Å": 4.3, "lesser_sites_passed": 4}, {"top_eV": 1.33, "neighbours_at_the_top_Å": "H 1.94, H 2.08", "next_site_eV": 0.71, "neighbours_there_Å": "H 1.84, H 2.16", "guest_moves_Å": 4.3, "film's_largest_move_Å": 0.2}, {"top_eV": 0.96, "neighbours_at_the_top_Å": "H 1.71", "next_site_eV": 0.67, "neighbours_there_Å": "H 1.75", "guest_moves_Å": 3.9, "film's_largest_move_Å": 0.3}, {"top_eV": 0.89, "neighbours_at_the_top_Å": "H 1.99, H 2.01", "next_site_eV": 0.84, "neighbours_there_Å": "H 1.79", "guest_moves_Å": 4.4, "film's_largest_move_Å": 1.6, "lesser_sites_passed": 1}], "film's_bonds_changed_at_the_end": {"made": {"Si–H": 1}}, "lasting_change_in_the_film_eV": 0.11}}, "cell 3": {"search": "273 pulls and 7 bands met 85 sites and 26 converged saddles, in 9,577 force calls, of which the last 3,751 gained little or nothing.", "barrier_eV": {"r²SCAN": 0.74, "r²SCAN+rVV10": 0.75, "PBEsol": 0.86, "HSE06": 0.58, "DD-PBE0": 0.52}, "r²SCAN": {"lowest_site": {"film's_bonds_changed": {"broken": {"Si–H": 1}}, "neighbours_Å": "H 1.64, Si 2.36", "guest's_Bader_charge_e": -0.46, "cell's_moment_μB": 1.0, "guest's_Hirshfeld_moment_μB": 0.37, "highest_filled_level": {"over_the_film's_valence_edge_eV": 0.5, "share_on_the_guest": 0.28}, "lowest_empty_level": {"over_the_film's_valence_edge_eV": 1.64, "share_on_the_guest": 0.29}, "film's_strain_energy_eV": 3.75, "atoms_within_3.6_Å_of_the_guest_xyz": "H -0.48 1.43 0.64; Si 1.39 -0.04 -1.90; H 0.09 -0.62 2.28; H -2.15 -1.22 -0.29; H -2.48 1.19 -0.26; H -1.91 0.32 -2.50; N 1.87 1.65 -2.01; N 3.12 1.07 0.56; H -0.50 -2.94 -1.66; C 2.95 -0.99 -1.41; H 0.16 1.93 2.88; C -3.07 -1.70 -0.70; Si 3.51 -0.61 0.33"}, "highest_top": {"distance_from_the_lowest_site_Å": 7.7, "film's_bonds_changed_since_then": {"made": {"Si–H": 1}}, "neighbours_Å": "H 2.18, H 2.19", "guest's_Bader_charge_e": -0.04, "cell's_moment_μB": 1.0, "guest's_Hirshfeld_moment_μB": 0.58, "highest_filled_level": {"over_the_film's_valence_edge_eV": 0.41, "share_on_the_guest": 0.45}, "lowest_empty_level": {"over_the_film's_valence_edge_eV": 1.22, "share_on_the_guest": 0.47}, "film's_strain_energy_eV": 0.08, "atoms_within_3.6_Å_of_the_guest_xyz": "H 0.01 1.57 1.51; H 1.76 -0.93 -0.91; H -2.11 -0.08 -1.01; H -0.21 -2.76 0.31; C -2.95 -0.31 -0.33; H 2.60 1.04 1.06; H 1.69 0.38 2.47; H -0.81 -2.59 -1.34; C 0.15 2.67 1.50; H -1.11 0.34 2.99; C 2.34 -1.64 -1.54; C -0.18 -3.20 -0.69; N 1.20 2.73 -1.40; H -3.01 -1.39 -0.23; Si -3.02 0.62 1.30; H 2.06 -2.29 1.34; Si 1.57 3.05 0.31"}, "hops": [{"top_eV": 0.33, "neighbours_at_the_top_Å": "H 1.63, Si 2.36", "next_site_eV": 0.12, "neighbours_there_Å": "H 1.64, H 2.24, Si 2.35", "guest_moves_Å": 0.6, "film's_largest_move_Å": 3.6}, {"top_eV": 0.48, "neighbours_at_the_top_Å": "H 1.68, H 2.27, Si 2.34", "next_site_eV": 0.26, "neighbours_there_Å": "H 1.80, H 1.82", "guest_moves_Å": 1.0, "film's_largest_move_Å": 2.4}, {"top_eV": 0.6, "neighbours_at_the_top_Å": "none (the nearest is H at 2.35)", "next_site_eV": 0.43, "neighbours_there_Å": "H 1.91, H 2.07", "guest_moves_Å": 6.3, "film's_largest_move_Å": 0.3, "lesser_sites_passed": 2}, {"top_eV": 0.74, "neighbours_at_the_top_Å": "H 2.18, H 2.19", "next_site_eV": 0.35, "neighbours_there_Å": "H 1.74", "guest_moves_Å": 5.2, "film's_largest_move_Å": 0.3, "lesser_sites_passed": 1}, {"top_eV": 0.69, "neighbours_at_the_top_Å": "none (the nearest is H at 2.38)", "next_site_eV": 0.58, "neighbours_there_Å": "N 2.32", "guest_moves_Å": 2.6, "film's_largest_move_Å": 0.6}], "film's_bonds_changed_at_the_end": {"made": {"Si–H": 1}}, "lasting_change_in_the_film_eV": 0.0}}, "cell 4": {"search": "137 pulls and 7 bands met 55 sites and 15 converged saddles, in 6,390 force calls, of which the last 3,762 gained little or nothing.", "barrier_eV": {"r²SCAN": 1.96, "r²SCAN+rVV10": 1.94, "PBEsol": 1.66, "HSE06": 1.79, "DD-PBE0": 1.83}, "r²SCAN": {"lowest_site": {"film's_bonds_changed": {"broken": {"Si–C": 1}}, "neighbours_Å": "H 2.16, Si 2.30", "guest's_Bader_charge_e": -0.65, "cell's_moment_μB": 1.0, "film's_strain_energy_eV": 1.4, "atoms_within_3.6_Å_of_the_guest_xyz": "H -0.04 -0.31 2.13; Si 0.55 -0.59 -2.15; H -0.92 1.63 -2.28; H -0.87 1.23 2.54; C -0.55 0.26 2.94; H 1.50 -1.72 -2.03; H -2.99 -0.69 -0.85; H 0.86 3.09 -0.39; H -2.86 1.37 -0.79; H 3.34 0.08 -0.05; H -2.71 -2.14 0.10; C -1.01 -1.32 -3.04; H 2.06 1.30 2.52; H -1.44 -0.32 3.20; C 1.49 0.83 -3.09; H 2.92 2.05 -0.05"}, "highest_top": {"distance_from_the_lowest_site_Å": 3.8, "film's_bonds_changed_since_then": {"made": {"Si–C": 1}}, "neighbours_Å": "H 2.19", "guest's_Bader_charge_e": -0.05, "cell's_moment_μB": 1.0, "guest's_Hirshfeld_moment_μB": 0.65, "lowest_empty_level": {"over_the_film's_valence_edge_eV": 0.81, "share_on_the_guest": 0.52}, "film's_strain_energy_eV": 0.03, "atoms_within_3.6_Å_of_the_guest_xyz": "H 0.22 -1.97 0.94; H -2.11 1.12 0.98; H 1.71 0.69 1.93; H -2.27 -0.73 1.59; H 0.45 2.69 -0.89; H -1.61 1.31 -2.09; H 0.86 2.79 0.82; H 2.10 -0.25 -2.23; H 2.81 1.53 -0.32; C 0.68 -2.94 1.22; C 0.33 3.29 0.01; C -2.56 2.03 0.57; H -1.46 -1.75 -2.53; H 1.08 -3.37 0.30"}, "hops": [{"top_eV": 1.84, "neighbours_at_the_top_Å": "none (the nearest is H at 2.30)", "next_site_eV": 1.56, "neighbours_there_Å": "H 1.76", "guest_moves_Å": 3.1, "film's_largest_move_Å": 1.1, "lesser_sites_passed": 1}, {"top_eV": 1.96, "neighbours_at_the_top_Å": "H 2.19", "next_site_eV": 1.69, "neighbours_there_Å": "H 1.76", "guest_moves_Å": 3.0, "film's_largest_move_Å": 0.4}, {"top_eV": 1.87, "neighbours_at_the_top_Å": "H 2.22, Si 3.00", "next_site_eV": 1.61, "neighbours_there_Å": "H 1.77", "guest_moves_Å": 5.3, "film's_largest_move_Å": 0.4, "lesser_sites_passed": 2}, {"top_eV": 1.91, "neighbours_at_the_top_Å": "H 1.99", "next_site_eV": 0.21, "neighbours_there_Å": "C 2.19, Si 2.34", "guest_moves_Å": 3.3, "film's_largest_move_Å": 1.4}], "film's_bonds_changed_at_the_end": "none", "lasting_change_in_the_film_eV": 0.0}}}, "doubts": ["Some of these results are doubtful; see the notes after them."], "notes_on_the_results": {"doubts": ["In cell 1 the guest leaves the film damaged, so a lower way probably exists, which may be a collective one.", "At the highest top in cell 2, in PBEsol, a hole lies in the film, or in a new bond between its anions.", "At the highest top in cell 2, in r²SCAN, r²SCAN+rVV10, HSE06 and DD-PBE0, much of the spin lies in the film, away from the guest.", "In cell 2 the guest leaves the film damaged, so a lower way probably exists, which may be a collective one.", "At the lowest site in cell 4, in r²SCAN, r²SCAN+rVV10, PBEsol and HSE06, a hole lies in the film, or in a new bond between its anions.", "At the lowest site in cell 4, in DD-PBE0, much of the spin lies in the film, away from the guest."]}, "run_times": ["further relaxations at one charge, in r²SCAN at the searches' cutoff, in our DFT code, 4 runs (141 atoms): 95 to 158 s each on one H100.", "a stretch of the search for hops, in r²SCAN at the searches' cutoff, in our DFT code, 4 runs (141 atoms): 1,061 to 1,692 s each on one H100.", "single points in r²SCAN, with the search for lower states, in our DFT code, 14 runs (140 to 141 atoms): 40 to 864 s each on 8 vCPUs (AMD EPYC 9755, Intel Xeon 6975P-C, Intel Xeon Platinum 8488C).", "single points in r²SCAN, then r²SCAN+rVV10, then PBEsol, with the search for lower states, in our DFT code, 12 runs (141 atoms): 150 to 273 s each on 8 vCPUs (AMD EPYC 9755, Intel Xeon 6975P-C).", "single points in HSE06, then DD-PBE0, with the search for lower states, in our DFT code, 12 runs (141 atoms): 25 to 41 s each on one H100.", "relaxations of the film with the guest taken out, in r²SCAN at the searches' cutoff, in our DFT code, 4 runs (140 atoms): 191 to 405 s each on 4 vCPUs (AMD EPYC 9755).", "bands that could complete a lower chain, in r²SCAN at the searches' cutoff, in our DFT code (141 atoms): 87 s on one H100."]}